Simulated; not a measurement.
{"formula": "Co5Ni4Ir", "space_group": "P1", "property": "relaxed structure and formation energy", "method": {"name": "r²SCAN", "program": "dft", "known_error": "On magnetic metals in our tests, it missed measured formation enthalpies by 0.08 eV per atom and volumes by 2% on average. Its competing phases and elements may have used any of our builds. Put on one zero, their energies agreed within 0.13 meV per atom in nine of ten, but about one magnetic run in fifty ended in another state."}, "notes": ["A learned potential took the relaxation's first steps, and DFT finished it. No distortion of lower symmetry was looked for, except any that an order of spins or orbitals brings, so the crystal may be unstable against one.", "The values with spin–orbit coupling rest on a further run, with no atom moved and the spins started along c. All the others leave it out.", "The hull is built from a list of measured and predicted phases of these elements, in the same method. Most of those were relaxed by a learned potential and then loosely by DFT, which in a few left the potential's cell as it was.", "In our tests the cohesive energies of 22 transition metals missed by 0.4 eV per atom on average, and a compound carries its elements' errors in proportion.", "The states at the Fermi level are averaged over about 0.1 eV.", "A label such as Co1 counts that element's sites, in the structure's order.", "The formation energy is relative to ferromagnetic fcc Co (lower in r²SCAN than its usual form), ferromagnetic fcc Ni and fcc Ir.", "Our list of phases has no other structure of this formula, so none was compared.", "r²SCAN puts the magnetic metals Cr, Fe and Co too low in energy beside many of their compounds, so one that has been made can seem unstable, most of all where that element is among its competing phases. In our tests, the formation energies of CoSb, Co₂P, Zr₂Co, HfCo₂, FeGe, FeSi and Cr₃Si lay about 0.1 to 0.2 eV per atom above measured ones, but those of Pt's alloys with Cr or Fe (CrPt₃, FePt, FePt₃ and Fe₃Pt) lay about as far below.", "The magnetic orders were compared without spin–orbit coupling, which is strong on Ir, and can change which is lowest.", "r²SCAN can give a metal moments that are too large, or that the real one lacks, and can choose the wrong order."], "values": {"formation_energy_eV_per_atom": 0.0, "energy_above_hull_meV_per_atom": 22, "cohesive_energy_eV_per_atom": 4.94, "band_gap_eV": 0.0, "states_at_fermi_level_per_eV_per_atom": 0.74, "unenhanced_sommerfeld_coefficient_mJ_per_K2_per_mol_of_atoms": 1.76, "density_g_per_cm3": 10.81, "volume_Å3_per_atom": 11.09, "magnetic_order": "ferromagnetic", "kind_of_order_is_decided_in_this_method": true, "net_moment_μB_per_formula_unit": 12.98, "formation_energy_with_spin_orbit_eV_per_atom": -0.001, "band_gap_with_spin_orbit_eV": 0.0, "states_at_fermi_level_with_spin_orbit_per_eV_per_atom": 0.75, "dimensions_of_bonding": 3, "is_polar": true, "nearest_neighbours_Å": {"Ni–Ni": 2.44, "Co–Co": 2.45, "Co–Ni": 2.46, "Co–Ir": 2.5}, "neighbours": {"Co1": "4 Co (1 at 2.45, 1 at 2.47 and 2 at 2.49 Å), 7 Ni at 2.46 to 2.51 Å and 1 Ir at 2.57 Å [anticuboctahedron]", "Co2": "4 Ni at 2.47 to 2.52 Å, 6 Co at 2.47 to 2.61 Å and 2 Ir at 2.51 and 2.53 Å [anticuboctahedron]", "Co3": "4 Co at 2.45 to 2.61 Å, 7 Ni at 2.46 to 2.53 Å and 1 Ir at 2.52 Å [anticuboctahedron]", "Co4 and Co5": "5 Ni at 2.46 to 2.63 Å, 5 Co at 2.46 to 2.55 Å and 2 Ir at 2.50 to 2.54 Å [anticuboctahedron]", "Ni1": "5 Ni at 2.44 to 2.52 Å, 6 Co at 2.46 to 2.51 Å and 1 Ir at 2.55 Å [anticuboctahedron]", "Ni2": "3 Ni (1 at 2.44, 1 at 2.48 and 1 at 2.50 Å), 8 Co at 2.47 to 2.58 Å and 1 Ir at 2.52 Å [anticuboctahedron]", "Ni3": "7 Co at 2.46 to 2.63 Å, 3 Ni (2 at 2.48 and 1 at 2.50 Å) and 2 Ir at 2.51 and 2.53 Å [anticuboctahedron]", "Ni4": "5 Ni at 2.47 to 2.52 Å and 7 Co at 2.47 to 2.51 Å [anticuboctahedron]", "Ir": "8 Co at 2.50 to 2.57 Å and 4 Ni at 2.51 to 2.55 Å [anticuboctahedron]"}, "lowest_mixture_of_other_formulas": [{"formula": "CoNi", "space_group": "Pmma", "share_of_atoms": 0.4, "formation_energy_eV_per_atom": -0.024, "structure_is_from": "our own calculations"}, {"formula": "Co3Ni", "space_group": "P6_3/mmc", "share_of_atoms": 0.4, "formation_energy_eV_per_atom": -0.021, "structure_is_from": "the Materials Project"}, {"formula": "NiIr", "space_group": "I4_1/amd", "share_of_atoms": 0.2, "formation_energy_eV_per_atom": -0.021, "structure_is_from": "Alexandria"}], "energy_above_that_mixture_meV_per_atom": 22}, "structure": {"cell": {"a": 4.311, "b": 4.767, "c": 6.483, "alpha": 108.95, "beta": 89.93, "gamma": 116.75}, "sites": [["Co", "1a", 0, 0, 0], ["Co", "1a", 0.0498, 0.7951, 0.2972], ["Co", "1a", 0.2621, 0.2064, 0.7098], ["Co", "1a", 0.5978, 0.198, 0.1972], ["Co", "1a", 0.6548, 0.0133, 0.5056], ["Ni", "1a", 0.4049, 0.8114, 0.8085], ["Ni", "1a", 0.4613, 0.6044, 0.0978], ["Ni", "1a", 0.8052, 0.617, 0.6108], ["Ni", "1a", 0.8587, 0.4033, 0.9025], ["Ir", "1a", 0.2049, 0.4087, 0.4053]], "relaxed_in": "r²SCAN", "before_relaxation": {"source": "a calculated one from the Alexandria database", "space_group": "P1", "cell": {"a": 4.386, "b": 4.809, "c": 6.494, "alpha": 109.24, "beta": 90.04, "gamma": 116.87}, "sites": [["Co", "1a", 0, 0, 0], ["Co", "1a", 0.0621, 0.7987, 0.2991], ["Co", "1a", 0.2676, 0.2009, 0.708], ["Co", "1a", 0.5972, 0.196, 0.1994], ["Co", "1a", 0.6622, 0.008, 0.5058], ["Ni", "1a", 0.4044, 0.8087, 0.8101], ["Ni", "1a", 0.4705, 0.6032, 0.1008], ["Ni", "1a", 0.802, 0.6103, 0.6075], ["Ni", "1a", 0.8648, 0.4007, 0.902], ["Ir", "1a", 0.2008, 0.4026, 0.4044]]}}, "run_times": {"relaxation_and_ground_state": ["The learned potential PET-OMat, first guess at the structure, which DFT may not use (10 atoms): 11 s on 4 vCPUs (AMD EPYC).", "r²SCAN single point (10 atoms, 90 k-points, spin-polarised): 30 s on 4 vCPUs (AMD EPYC).", "r²SCAN single point, 64 runs: from 14 s (10 atoms, 432 k-points, light settings) to 2.6 min (20 atoms, 432 k-points, spin-polarised) on 16 vCPUs, summing to 46 min.", "r²SCAN relaxation, 4 runs (spin-polarised): from 59 s (10 atoms, 360 k-points, 5 steps) to 2.6 min (20 atoms, 192 k-points, 6 steps) on 16 vCPUs (AMD EPYC), summing to 7.9 min.", "r²SCAN single point with band energies, 3 runs (10 atoms, 880 k-points, spin-polarised): from 92 s (bands at 341 k-points) to 1.9 min (bands at 342 k-points) on 16 vCPUs (AMD EPYC), summing to 5.1 min.", "r²SCAN single point with density of states (10 atoms, 192 k-points, 1,536-point k-mesh for the density of states, spin-polarised): 77 s on 16 vCPUs (AMD EPYC).", "r²SCAN+SOC single point with density of states (10 atoms, 192 k-points, 1,536-point k-mesh for the density of states): 5.2 min on 16 vCPUs (AMD EPYC).", "Together these used 18 vCPU-hours."]}}